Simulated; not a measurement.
{"series": "Core levels after a step on α-cristobalite SiO₂(101) with 4.9 single silanols per nm²: first M(C₅H₅)(NMe₂)₃ binds at O–H and loses NMe₂ as HNMe₂; and in this step NH₃ replaces the grafted group's NMe₂ with NH₂, releasing HNMe₂", "what_changes": "the central atom M", "about": "These values are gathered from the members' own records, and the series may have further members that aren't given here. A pair of members is compared in the methods that have both. The methods disagree on it if two put it in opposite orders, each by more than any stated margin, and it's otherwise too close to tell if one is within that margin. Signs are counted likewise. A percentage is null where the mean size is within the margin. Agreement between methods doesn't show that they're right.", "quantities": [{"quantity": "N 1s binding energy from the clean face's vacuum level, in eV", "methods_and_checks": ["Plane-wave PAW DFT in VASP 6.6.1, as the difference of total energies with and without a core hole, corrected on a surface for the hole's periodic images. Each functional takes the same structure, which r²SCAN+rVV10 in our DFT code relaxed, mostly from a learned potential's proposal. Each element's binding energies are tied to one measured line, so the functionals' agreement on their size shows little, and it's their changes between members that test them. The runs have a frozen core, and on our test molecules r²SCAN's 2p shifts of Al, Si, P and S were on average 6 to 7% larger than all-electron PySCF's, by up to 0.6 eV, and some metals' were off by as large a share or more. A small shift whose initial- and final-state parts nearly cancel can be off by a larger one. A member with unlike atoms of an element gives the sort that its note names. Unless the quantity names an element, that atom can be of another element from one member to the next, as the one that binds comes first. Outside metals each face has its own zero, its vacuum level, so a change of binding energy between faces includes that of their potentials, and spectra wouldn't show it as it stands. Members can differ in their site and coverage, and their own records have the known errors."], "members": [{"member": "Hf", "note": "1s of N in C7H13HfN2, bonded to 2 H and Hf; its own record has a doubt; its sort is unchecked against measurements", "r²SCAN": 403.8, "HSE06": 403.82, "PBEsol": 403.85}, {"member": "Zr", "note": "1s of N in C7H13N2Zr, bonded to 2 H and Zr; its own record has a doubt; its sort is unchecked against measurements", "r²SCAN": 403.36, "HSE06": 403.38, "PBEsol": 403.42}], "agreement": {"margin": 0.1, "all methods": {"on_each_member's_sign": {"agree": 2, "disagree": 0}, "on_each_pair's_order": {"agree": 1, "disagree": 0}}, "HSE06 against r²SCAN": {"on_each_member's_sign": {"agree": 2, "disagree": 0}, "on_each_pair's_order": {"agree": 1, "disagree": 0}, "mean_difference": 0.02, "mean_absolute_difference_as_percent_of_the_mean_size": 0.0, "mean_absolute_difference_in_changes_between_members_as_percent_of_their_mean_size": 0.0}, "PBEsol against r²SCAN": {"on_each_member's_sign": {"agree": 2, "disagree": 0}, "on_each_pair's_order": {"agree": 1, "disagree": 0}, "mean_difference": 0.055, "mean_absolute_difference_as_percent_of_the_mean_size": 0.0, "mean_absolute_difference_in_changes_between_members_as_percent_of_their_mean_size": 2.3}}}, {"quantity": "C 1s binding energy from the clean face's vacuum level, in eV", "methods_and_checks": ["Plane-wave PAW DFT in VASP 6.6.1, as the difference of total energies with and without a core hole, corrected on a surface for the hole's periodic images. Each functional takes the same structure, which r²SCAN+rVV10 in our DFT code relaxed, mostly from a learned potential's proposal. Each element's binding energies are tied to one measured line, so the functionals' agreement on their size shows little, and it's their changes between members that test them. The runs have a frozen core, and on our test molecules r²SCAN's 2p shifts of Al, Si, P and S were on average 6 to 7% larger than all-electron PySCF's, by up to 0.6 eV, and some metals' were off by as large a share or more. A small shift whose initial- and final-state parts nearly cancel can be off by a larger one. A member with unlike atoms of an element gives the sort that its note names. Unless the quantity names an element, that atom can be of another element from one member to the next, as the one that binds comes first. Outside metals each face has its own zero, its vacuum level, so a change of binding energy between faces includes that of their potentials, and spectra wouldn't show it as it stands. Members can differ in their site and coverage, and their own records have the known errors."], "members": [{"member": "Hf", "note": "1s of C in C7H13HfN2, bonded to 3 H and N; its own record has a doubt; its sort is unchecked against measurements", "r²SCAN": 291.2, "HSE06": 291.22, "PBEsol": 291.16}, {"member": "Zr", "note": "1s of C in C7H13N2Zr, bonded to 3 H and N; its own record has a doubt; its sort is unchecked against measurements", "r²SCAN": 291.28, "HSE06": 291.3, "PBEsol": 291.25}], "agreement": {"margin": 0.1, "all methods": {"on_each_member's_sign": {"agree": 2, "disagree": 0}, "on_each_pair's_order": {"agree": 0, "disagree": 0, "too_close_to_tell": 1}}, "HSE06 against r²SCAN": {"on_each_member's_sign": {"agree": 2, "disagree": 0}, "on_each_pair's_order": {"agree": 0, "disagree": 0, "too_close_to_tell": 1}, "mean_difference": 0.02, "mean_absolute_difference_as_percent_of_the_mean_size": 0.0, "mean_absolute_difference_in_changes_between_members_as_percent_of_their_mean_size": null}, "PBEsol against r²SCAN": {"on_each_member's_sign": {"agree": 2, "disagree": 0}, "on_each_pair's_order": {"agree": 0, "disagree": 0, "too_close_to_tell": 1}, "mean_difference": -0.035, "mean_absolute_difference_as_percent_of_the_mean_size": 0.0, "mean_absolute_difference_in_changes_between_members_as_percent_of_their_mean_size": null}}}, {"quantity": "shift from the substrate's own line, of a surface atom that the species has changed, in eV", "methods_and_checks": ["Plane-wave PAW DFT in VASP 6.6.1, as the difference of total energies with and without a core hole, corrected on a surface for the hole's periodic images. Each functional takes the same structure, which r²SCAN+rVV10 in our DFT code relaxed, mostly from a learned potential's proposal. Each element's binding energies are tied to one measured line, so the functionals' agreement on their size shows little, and it's their changes between members that test them. The runs have a frozen core, and on our test molecules r²SCAN's 2p shifts of Al, Si, P and S were on average 6 to 7% larger than all-electron PySCF's, by up to 0.6 eV, and some metals' were off by as large a share or more. A small shift whose initial- and final-state parts nearly cancel can be off by a larger one. A member with unlike atoms of an element gives the sort that its note names. Unless the quantity names an element, that atom can be of another element from one member to the next, as the one that binds comes first. Outside metals each face has its own zero, its vacuum level, so a change of binding energy between faces includes that of their potentials, and spectra wouldn't show it as it stands. Members can differ in their site and coverage, and their own records have the known errors."], "members": [{"member": "Hf", "note": "1s of surface O bonded to Si, and to Hf of the species; its own record has a doubt; its sort is unchecked against measurements", "r²SCAN": -1.22, "HSE06": -1.24, "PBEsol": -1.15}, {"member": "Zr", "note": "1s of surface O bonded to Si, and to Zr of the species; its own record has a doubt; its sort is unchecked against measurements", "r²SCAN": -1.54, "HSE06": -1.55, "PBEsol": -1.46}], "agreement": {"margin": 0.1, "all methods": {"on_each_member's_sign": {"agree": 2, "disagree": 0}, "on_each_pair's_order": {"agree": 1, "disagree": 0}}, "HSE06 against r²SCAN": {"on_each_member's_sign": {"agree": 2, "disagree": 0}, "on_each_pair's_order": {"agree": 1, "disagree": 0}, "mean_difference": -0.015, "mean_absolute_difference_as_percent_of_the_mean_size": 1.1, "mean_absolute_difference_in_changes_between_members_as_percent_of_their_mean_size": 3.1}, "PBEsol against r²SCAN": {"on_each_member's_sign": {"agree": 2, "disagree": 0}, "on_each_pair's_order": {"agree": 1, "disagree": 0}, "mean_difference": 0.075, "mean_absolute_difference_as_percent_of_the_mean_size": 5.4, "mean_absolute_difference_in_changes_between_members_as_percent_of_their_mean_size": 3.1}}}]}